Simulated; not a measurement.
{"formula": "CaIr6In6", "space_group": "Immm", "property": "plasma frequency and Fermi velocity", "method": {"name": "r²SCAN", "program": "The DFT code and BoltzTraP2 26.3.1", "known_error": "In our tests on 28 metals, its plasma frequencies missed the measured ones by 13% in the median and were mostly too high, most of all in the magnets Fe and FeSn, at 1.7 and 2.6 times the measured."}, "notes": ["BoltzTraP2 interpolated the bands from 16979 irreducible k-points. The sums over the Fermi surface are at 300 K, without spin–orbit coupling. The plasma frequency is Drude's, unscreened. All electrons are taken to have one mean free path λ, which isn't calculated. Correlations that make electrons heavier are left out."], "structure": {"cell": {"a": 5.591, "b": 8.945, "c": 9.646}, "sites": [["Ca", "2a", 0, 0, 0], ["Ir", "4h", 0, 0.2571, 0.5], ["Ir", "8k", 0.25, 0.25, 0.25], ["In", "4g", 0, 0.3368, 0], ["In", "4i", 0, 0, 0.3393], ["In", "4j", 0.5, 0, 0.1738]], "relaxed_in": "r²SCAN", "starting_structure": "a calculated one from the Alexandria database"}, "values": {"plasma_frequency_eV": 3.79, "rms_fermi_velocity_1e5_m_per_s": 3.68, "resistivity_times_mean_free_path_1e-16_ohm_m2": 14.9, "lowest_plasma_frequency_eV": 2.38, "highest_plasma_frequency_eV": 5.6, "resistivity_times_mean_free_path_along_best_axis_1e-16_ohm_m2": 8.33, "resistivity_times_mean_free_path_along_worst_axis_1e-16_ohm_m2": 25.9}, "ground_state": {"method": "r²SCAN", "program": "dft", "energy_above_hull_meV_per_atom": 65, "magnetic_order": "none"}, "notes_on_the_results": {"notes": ["The plasma frequency is 5.60 eV along b, 2.47 along a and 2.38 along c, with a root mean square of 3.79. On their own k-mesh, these sums have 0.75 states per eV and atom at the Fermi level.", "The resistivity times λ is 8.33 × 10⁻¹⁶ Ω m² along b, 23.2 along a and 25.9 along c, with a harmonic mean of 14.9."]}, "run_times": {"this_property": ["r²SCAN single point with band energies, 34 runs (13 atoms, 180 k-points): from 22 s (bands at 59 k-points) to 1.9 min (bands at 1,213 k-points) on 16 vCPUs, summing to 41 min.", "BoltzTraP2, band interpolation and Boltzmann transport, 5 runs (13 atoms, 8 bands): from 4 s (59 irreducible k-points) to 49 s (2,811 irreducible k-points) on 4 vCPUs (AMD EPYC), summing to 74 s.", "BoltzTraP2, band interpolation and Boltzmann transport, 2 runs (13 atoms, 8 bands): 3.4 min (8,092 irreducible k-points) and 22 min (16,979 irreducible k-points) on 32 vCPUs (Intel Xeon).", "Together these used 24 vCPU-hours."]}}